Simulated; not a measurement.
{"formula": "KCeZnSe3", "space_group": "Cmcm", "property": "band gap", "method": {"name": "HSE06, without phonons or spin–orbit coupling", "program": "dft", "known_error": "We have no test on such magnets, and in our tests on 44 magnetic insulators of 3d metals HSE06 missed the measured gap by 0.7 eV on average."}, "notes": ["Whether the gap is direct is judged in the zone of the magnetic cell, which is twice as large as the crystal's primitive cell and folds its bands.", "The remaining notes are on the crystal's structure and ground state.", "r²SCAN leaves the 4f electron of trivalent Ce at the Fermi level, which can make an insulator a metal. A partly filled 4f shell has several states in r²SCAN, and a calculation can end in one that is up to 0.1 eV per atom above the lowest.", "r²SCAN+rVV10 can choose the wrong magnetic order, or give one to a crystal that really has none."], "caution": "The crystal's structure or ground state is in some doubt; see the notes after the results.", "values": {"band_gap_eV": 3.05, "gap_type": "direct", "least_direct_gap_eV": 3.05}, "structure": {"cell": {"a": 4.234, "b": 14.258, "c": 11.321}, "sites": [["K", "4c", 0, 0.2542, 0.25], ["Ce", "4a", 0, 0, 0], ["Zn", "4c", 0, 0.5381, 0.25], ["Se", "4c", 0, 0.9343, 0.25], ["Se", "8f", 0, 0.3668, 0.5723]], "relaxed_in": "r²SCAN+rVV10", "starting_structure": "a calculated one from the Open Quantum Materials Database"}, "ground_state": {"method": "r²SCAN+rVV10", "program": "dft", "energy_above_hull_meV_per_atom": 26, "band_gap_eV": 1.05, "magnetic_order": "antiferromagnetic", "kind_of_order_is_decided_in_this_method": false}, "notes_on_the_results": {"notes": ["The remaining notes are on the crystal's structure and ground state.", "The magnetic order is undecided, since the lowest states are too close to rank with confidence.", "The gap depends on the order: in r²SCAN+rVV10 and on the same k-points, another state, with a net moment of 1.0 μB per formula unit, has a gap that is 0.12 eV narrower."]}, "run_times": {"this_property": ["HSE06 single point with band energies (24 atoms, 12 k-points, bands at 7 k-points, spin-polarised): 7.7 min on 32 vCPUs (AMD EPYC)."]}}